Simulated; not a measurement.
{"formula": "CaBiVO5", "space_group": "Pbca", "property": "surface energy and band edges", "of": {"face": "(0 1 1)", "termination": "O, with O at 1.47 Å, CaV at 1.58 Å, O at 1.90 Å, O at 2.00 Å and BiO2 at 2.31 Å beneath it as cut"}, "method": {"name": "r²SCAN on a slab, with HSE06 for the band edges that are marked so", "program": "dft", "known_error": "In our tests on ten faces, ionisation energies were on average 0.4 eV off in HSE06 and 0.8 in r²SCAN, and up to 1.1 and 1.7 too low (MgO), and seven faces' affinities 0.3 and 0.4 eV off on average, and up to 0.9 and 1.2; the surface energy is untested."}, "notes": ["The band edges are the crystal's own, and leave out the face's states in the gap.", "The cut isn't flat, but goes round some atoms.", "The cut breaks 7.7 Ca–O (2.37 to 2.51 Å) and 5.7 Bi–O (2.32 to 2.48 Å) bonds per nm², for the two new faces together.", "The slab is bare and stoichiometric. A learned potential (PET-OMat) chose its cut and starting positions, from which r²SCAN relaxed it, with its middle held. A reconstruction may have been missed.", "The remaining notes are on the crystal's structure and ground state.", "With spin–orbit coupling a gap in r²SCAN is usually too narrow, so it needn't be nearer the real one than the gap without."], "caution": "Some of these results are doubtful; see the notes after them.", "values": {"surface_energy_J_per_m2": 0.75, "ionisation_energy_eV": 6.79, "electron_affinity_eV": 3.16, "ionisation_energy_hse06_eV": 7.35, "electron_affinity_hse06_eV": 2.72, "gap_at_face_eV": 2.61, "filled_surface_states_above_valence_top_eV": 0.75, "empty_surface_states_below_conduction_bottom_eV": 0.28, "tensile_surface_stress_averaged_over_directions_N_per_m": -0.1, "outer_atoms_move_out_from_slab_middle_A": {"O": -0.76}}, "structure": {"cell": {"a": 5.442, "b": 15.605, "c": 11.184}, "sites": [["Ca", "8c", 0.0059, 0.0527, 0.1408], ["Bi", "8c", 0.044, 0.7326, 0.1526], ["V", "8c", 0.0125, 0.0979, 0.5964], ["O", "8c", 0.0544, 0.1944, 0.6737], ["O", "8c", 0.1246, 0.5237, 0.8172], ["O", "8c", 0.1707, 0.623, 0.0254], ["O", "8c", 0.2057, 0.5669, 0.5476], ["O", "8c", 0.2445, 0.1555, 0.2682]], "relaxed_in": "r²SCAN", "starting_structure": "a measured one from the Crystallography Open Database", "slab": {"atoms": 192, "thickness_A": 27.3, "surface_cell": {"a": 5.44, "b": 19.2, "gamma": 90.0}}}, "ground_state": {"method": "r²SCAN", "program": "dft", "energy_above_hull_meV_per_atom": 0, "magnetic_order": "none"}, "notes_on_the_results": {"notes": ["Relaxing moves O atoms by up to 1.2 Å, so the values are of a face that has rearranged, and may no longer end as it was cut.", "The surface energy isn't converged with thickness: a thinner slab gives 0.82 J/m².", "The gap at the face isn't converged with thickness: a thinner slab's is at most 2.30 eV.", "The surface stress isn't converged with thickness: a thinner slab gives 0.2 N/m.", "The values leave out spin–orbit coupling, which takes the crystal's gap from 3.63 to 3.47 eV, and can move both band edges.", "Another cut of this face gives 0.8 J/m².", "The remaining notes are on the crystal's structure and ground state.", "Learned potentials relaxed some other structures of this formula and put them higher, and DFT didn't calculate them, so one may still be lower.", "The ground state's band edges weren't searched for again with spin–orbit coupling, so its gap with that may be too wide.", "Without spin–orbit coupling, a wide gap in r²SCAN of an oxide of Bi is typically within about 10% of the measured edge of absorption."]}, "run_times": {"this_property": ["The learned potential PET-OMat, first guess at the structure, which DFT may not use (64 atoms): 13 s on 4 vCPUs (AMD EPYC).", "The learned potential PET-OMat, screening and relaxations of candidate slabs, 4 runs: from 4.3 min (at most 128 atoms, 1 face) to 20 min (at most 128 atoms, 7 faces) on 16 vCPUs, summing to 47 min.", "r²SCAN relaxation in a fixed cell, 10 runs (cell with vacuum): from 28 s (64 atoms, 6 k-points, 7 steps) to 9.5 min (192 atoms, 3 k-points, 8 steps) on 16 vCPUs, summing to 25 min.", "r²SCAN single point, 18 runs: from 11 s (64 atoms, 3 k-points, cell with vacuum) to 4.8 min (192 atoms, 8 k-points, cell with vacuum) on 16 vCPUs, summing to 22 min.", "r²SCAN single point with band energies, 5 runs (8 k-points, cell with vacuum): from 85 s (128 atoms, bands at 18 k-points) to 11 min (192 atoms, bands at 13 k-points) on 16 vCPUs, summing to 24 min.", "r²SCAN single point with band energies, 2 runs (64 atoms, bands at 1 k-point): 29 s (6 k-points) and 37 s (8 k-points) on 4 vCPUs (Intel Xeon).", "HSE06 single point with band energies (64 atoms, 6 k-points, bands at 2 k-points): 48 s on 32 vCPUs (Intel Xeon).", "HSE06 single point, 5 runs (cell with vacuum): from 1.9 min (64 atoms, 6 k-points) to 12 min (128 atoms, 3 k-points) on 16 vCPUs, summing to 29 min.", "Together these used 40 vCPU-hours.", "These runs were for 5 cuts of its faces together."]}}